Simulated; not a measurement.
{"formula": "SrAgP", "space_group": "P6_3/mmc", "property": "point defect", "of": {"defect": "interstitial Ag"}, "method": {"name": "r²SCAN supercell at one k-point, searched from several starting structures in PBEsol, corrected for its size, and set against HSE06's band edges", "program": "VASP 6.6.1, with our DFT code for the band edges and the permittivity, and pydefect 0.10.1 for the correction", "known_error": "This sort of defect wasn't checked systematically, but donors' levels deeper than 0.1 eV were 0.4 eV from measured ones on average, and anion vacancies' 0.6 eV; formation energies were 0.5 eV off for Schottky and Frenkel pairs, nearly all in halides, and a like calculation of neutral oxygen vacancies was 0.8 eV off."}, "notes": ["Charges from +3 to −3 were calculated, in a supercell of 48 atoms whose images lie 11.3 Å apart. There, at one mean-value k-point, away from Γ, VASP relaxed 13 defect structures with PBEsol, and then, with r²SCAN, the best at each charge that the defect held. A relaxation stops, often at its first step in the second functional, once it is predicted to gain under 4 meV more in the first or 8 meV in the second, and that gain is counted. One that runs out of steps may have up to 50 meV left. The size correction (after Kumagai and Oba) uses a static permittivity of 20 to 24 by axis.", "Where Ag has a partly filled d or f shell, its levels are less sure, since r²SCAN misplaces such a shell."], "structure": {"cell": {"a": 4.407, "c": 8.321}, "sites": [["Sr", "2a", 0, 0, 0], ["Ag", "2c", "1/3", "2/3", 0.25], ["P", "2d", "1/3", "2/3", 0.75]], "relaxed_in": "r²SCAN", "starting_structure": "a measured one from the Crystallography Open Database"}, "values": {"host_band_gap_eV": 0.89, "stable_charges": [1, -1], "further_charges_may_be_stable": true, "transition_levels": [{"charges": "+1/-1", "above_valence_band_eV": 0.3, "below_conduction_band_eV": 0.59}], "formation_energy_with_fermi_level_at_valence_band_top_eV": {"+1": 2.31, "0": 2.61, "-1": 2.9, "-2": 3.97, "-3": 5.31}, "formation_energy_with_fermi_level_in_mid_gap_eV": 2.46, "growth_for_these_energies": {"favours_the_defect": "most", "chemical_potentials_from_elements_at_0_K_eV": {"Ag": 0.0}, "in_equilibrium_with": ["elemental Ag"]}, "opposite_growth": {"chemical_potentials_from_elements_at_0_K_eV": {"Ag": -0.17}, "in_equilibrium_with": ["solid SrP from the Materials Project"], "adds_to_formation_energy_eV": 0.17}, "capture_of_a_carrier": {"charge_before": 1, "captures": "electron", "zero_phonon_line_eV": 0.59, "relaxation_energy_eV": 0.56, "mean_phonon_energy_meV": 5, "huang_rhys_factor": 115.0, "classical_barrier_to_nonradiative_capture_eV": 0.0, "emission_peak_if_radiative_eV": null, "emission_width_at_300_K_eV": null}}, "ground_state": {"method": "r²SCAN", "program": "our DFT code", "energy_above_hull_meV_per_atom": 0, "magnetic_order": "none"}, "notes_on_the_results": {"notes": ["Aligned by the mean electrostatic potential, HSE06's valence-band top lies 0.28 eV below r²SCAN's, and its conduction-band bottom 0.03 eV above r²SCAN's, whose gap is 0.58 eV with the supercell's settings. Unless it is said below, a deep level stays put while those edges move, so its depth changes by that edge's shift.", "The level (+1/−1) takes more than one electron at once, but there the charge 0 lies 0.00 eV higher, so near that a negative U isn't shown.", "At a charge of +1, it has 2 P at 2.38 to 2.60 Å, 2 Ag at 2.62 to 2.72 Å and 2 Sr at 2.79 Å. At a charge of −1, it has 1 P at 2.35 Å and 4 Ag at 2.69 to 2.85 Å, and one P atom has moved 1.2 Å away from it.", "At a charge of +1 the defect can capture an electron from the conduction-band bottom, which frees 0.59 eV. The atoms then move, by 14.4 amu^½ Å in mass-weighted distance, and give 0.56 eV to phonons, so the emission peaks at 0.03 eV. Of that relaxation, 0.08 eV is the correction for the cell's size, mostly for the ions' polarisation beyond it. The motion and its forces are only those within the cell. By the forces that set off that motion, the phonons' mean energy is 5 meV, and so the Huang–Rhys factor is 115. That makes the band 0.12 eV wide at half its height in the cold, and 0.40 eV at 300 K. The two states' parabolas cross 0.00 eV up, which is the classical barrier to capture without light. Any error in HSE06's gap passes into these energies. This capture is at the level (+1/0), 0.30 eV above the valence-band top and 0.59 eV below the conduction-band bottom. That isn't among the levels above, since the state at a charge of 0 misses being stable by 0.00 eV where it comes nearest. In that state, with one unpaired electron and 53% of the atoms' spin on two Ag and one P, it has 1 P at 2.33 Å and 1 Ag at 2.67 Å, and one P atom has moved 1.0 Å away from it. Stiff modes rule the phonons' mean energy, so the Huang–Rhys factor is a lower bound. By these energies so much of what the capture frees goes to phonons that it would hardly give light, so its peak and width are only for information. In our tests in GaN, this method's emission peaks were 0.15 to 0.9 eV too low.", "At a charge of −2 and −3, where it isn't stable, the last carriers may be the band's own, which only so small a cell holds near the defect. Each charge's spin was chosen at a k-point that splits degenerate levels, and in PBEsol unless another came close there, so a higher one may be the true one. Only its likeliest places were calculated, so a lower one may have been missed. Only the nearest neighbours are listed, so longer bonds may be left out.", "The remaining notes are on the crystal's structure and ground state.", "At its size, the gap in r²SCAN is typically 20 to 40% too narrow, by our tests, and can be under half the real one."]}, "run_times": {"this_property": ["Our DFT code, r²SCAN single point (6 atoms, 75 k-points): 5 s on 4 vCPUs (AMD EPYC).", "Our DFT code, HSE06 single point with band energies (6 atoms, 144 k-points, bands at 1 k-point): 20 s on 16 vCPUs (AMD EPYC).", "Our DFT code, r²SCAN single point with band energies (6 atoms, 196 k-points, bands at 4 k-points): 8 s on 4 vCPUs (AMD EPYC).", "Our DFT code, r²SCAN DFPT Γ-point phonons, permittivity and Born charges with their ground state (6 atoms, 405 k-points, further k-points of its own for the field's response): 49 s on 16 vCPUs (AMD EPYC).", "pydefect, finite-size charge corrections, 16 runs: 2 to 3 s each on 4 vCPUs (AMD EPYC), summing to 33 s.", "Its runs, timed or not, include those on the perfect crystal, and any on an element, but not those behind its hull of competing phases."]}}